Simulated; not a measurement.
{"material": "amorphous SiO₂/largely crystalline HfO₂ with an oxide layer of 75% Y and 25% Ti", "family": "dipole layers between amorphous silica and largely crystalline hafnia", "design": {"dopant": "Ti", "codopant": "Y", "share": 75}, "added_cations_1e14_per_cm2": {"Ti": 1.81, "Y": 5.44}, "method": "Learned potentials made this structure. NEP89 quenched the two films, and PET-MAD relaxed them, and then, with every mass set to 25 u, melted the middle of the stack at 5000 K, held it at 3200 K for 4.5 ps, cooled it to 1400 K in 9 ps and then to 100 K, and relaxed it. r²SCAN at 500 eV (PAW, Γ point, dipole correction) then relaxed it for up to 12 steps, towards 0.12 eV/Å. Atoms tagged 0 stayed where the potentials put them, and those tagged 2 moved as one body. The undoped stacks' and crystalline oxides' values were calculated beforehand in the DFT code, with the same PAW files. A threshold shift is the vacuum step of a blank, which is the same stack with a layer of HfO₂, less this stack's.", "check_against_measurements": "This method missed its check: for six elements, differences between mean shifts were 0.32 V off, where 0.25 was allowed and predicting no change gives 0.44. That supports a large change's direction, and not its size. The other quantities are unchecked. Measured with Ti alone, in other stacks: about +0.25 V for 1 nm of its oxide (Maeng et al., Applied Physics Letters 96, 082905, 2010). Measured with Y alone, in other stacks: −0.14 V for 0.1 nm of its oxide, and −0.22 V for 0.7 nm (Zheng et al., IEEE Transactions on Electron Devices, 2022).", "limits": "There is no silicon channel, gate metal or fixed charge, and the layer was put at the interface by hand. The potentials have no explicit long-range electrostatics. PET-MAD's energies favour large dipoles more than r²SCAN's do, so it probably exaggerates differences between layers. The slab's free faces can set its gap. The melt's height is fixed by an assumed volume for each oxide, which the added thickness mostly repeats.", "note": "This is one small glass. Its step scatters from glass to glass by 0.6 to 1.2 V, depending on the layer, so only the mean of many is a prediction. A state's shares are as the DFT code divides it among the atoms, and another division would give other shares.", "zero_of_the_shifts": "The blank only adds HfO₂ to HfO₂, which should shift nothing, yet its vacuum step lies 0.26 ± 0.05 V from that of the stack with no layer, for an unknown cause. So the zero of these shifts is unsure by about that much, and those from the blank were mostly more negative than the measured ones. This layer's mean shift is negative from the blank and positive from the stack with no layer, so the calculation doesn't show which way it moves a threshold.", "threshold_shift_of_all_cells_V": {"mean": -0.217, "standard_error": 0.07, "cells": 128, "mean_from_the_stack_with_no_layer": 0.047}, "r2SCAN": {"vacuum_step_hafnia_less_silica_eV": -1.26, "slab_gap_eV": 3.85, "highest_filled_state_shares": {"O": 0.95, "Si": 0.0, "Hf": 0.04, "Y": 0.0, "Ti": 0.0}, "lowest_empty_state_shares": {"O": 0.22, "Si": 0.01, "Hf": 0.03, "Y": 0.01, "Ti": 0.74}, "threshold_shift_V": -0.362, "largest_force_left_eV_per_angstrom": 0.06, "dopants": {"Ti": {"effective_coordination_number": 4.72, "oxygen_bond_angstrom": 1.896, "share_of_its_oxygens_on_Si": 0.2, "share_of_its_oxygens_on_Hf": 0.6}, "Y": {"effective_coordination_number": 5.28, "oxygen_bond_angstrom": 2.259, "share_of_its_oxygens_on_Si": 0.23, "share_of_its_oxygens_on_Hf": 0.69}}, "Si_O_Si_bridges": 44, "oxygens_on_one_Si": 8, "O_O_bonds": 0}, "structure_from_the_learned_potentials": {"cell_angstrom": [10.5, 10.5, 29.0], "elements": "O Si O Si O O O Si Si Si Si O O O O O O O Si O O O O O O O O Si Si O O O Si Si Si Si O O O O O Si O Si Si O O Si O O O Si Si Si O O Si O O O O O O O O O O Si Si O O Si O O O O Hf O Hf O Hf O O O O O O O Hf O O O O Hf O Hf Hf Hf Hf Hf O O O O O O O O Hf Hf O O O O O O O O Hf Hf O O Hf O Hf O O Hf O Hf O Hf O O Hf O Hf O Hf Hf O Hf O O O O Y O O Y O O Ti O O Y O O O Ti Y O Y O Y", "tags": "111000110111011110001100110111010010110011110001111000000001000001000001122112111111121221121221221122221211112111222112122222222112112122121122111111111111111111111", "positions_angstrom": [[9.195, 7.736, 12.491], [7.306, 7.945, 15.659], [6.667, 2.24, 10.075], [8.991, 2.382, 6.37], [5.299, 9.043, 7.269], [9.316, 6.219, 5.284], [5.935, 1.487, 12.709], [9.573, 1.499, 11.157], [4.609, 7.704, 7.852], [1.764, 3.109, 10.9], [6.784, 2.391, 11.679], [1.744, 10.1, 10.019], [9.418, 9.768, 7.631], [10.197, 0.143, 11.755], [7.104, 5.242, 9.723], [1.874, 4.098, 9.638], [4.213, 5.238, 9.613], [3.86, 3.095, 8.157], [1.38, 1.75, 6.729], [6.755, 5.609, 5.276], [0.23, 2.598, 10.993], [4.557, 7.769, 9.462], [10.026, 8.776, 5.283], [5.055, 3.831, 6.017], [6.118, 3.866, 11.903], [8.929, 1.043, 9.746], [8.08, 2.36, 7.724], [4.258, 6.587, 10.548], [9.422, 6.205, 11.778], [0.152, 5.612, 12.574], [10.437, 7.407, 7.482], [8.36, 2.113, 12.076], [5.292, 5.45, 5.95], [2.692, 6.386, 6.301], [2.597, 0.788, 9.404], [8.342, 5.941, 8.91], [2.973, 6.71, 11.439], [9.508, 5.932, 10.13], [0.071, 2.704, 6.642], [8.96, 0.892, 5.665], [2.826, 1.844, 10.646], [0.645, 9.503, 11.033], [8.005, 5.514, 12.207], [9.185, 8.194, 14.049], [9.948, 10.167, 6.133], [8.339, 5.241, 7.469], [8.464, 3.611, 5.451], [7.584, 1.482, 8.972], [7.794, 9.117, 14.527], [1.442, 8.935, 12.324], [8.605, 6.964, 15.116], [4.161, 2.634, 6.635], [5.199, 0.071, 7.784], [8.218, 5.172, 5.85], [0.951, 0.298, 6.131], [2.693, 2.35, 5.963], [10.4, 7.28, 5.851], [2.547, 5.174, 7.394], [3.906, 0.121, 8.762], [10.258, 8.635, 9.957], [8.208, 7.57, 8.75], [5.4, 6.366, 7.317], [3.919, 6.022, 5.267], [6.625, 0.3, 8.492], [1.715, 1.569, 8.292], [5.898, 7.175, 15.669], [4.995, 1.237, 6.658], [9.597, 8.398, 8.481], [3.162, 4.442, 8.722], [3.12, 7.67, 7.195], [1.366, 6.71, 5.449], [6.693, 5.283, 11.304], [2.725, 6.22, 19.793], [1.728, 9.72, 23.729], [1.729, 6.222, 23.733], [8.024, 6.327, 19.355], [3.815, 4.474, 19.626], [1.726, 2.719, 23.73], [9.062, 0.929, 19.507], [10.462, 6.155, 20.008], [3.833, 0.952, 19.69], [7.554, 8.433, 17.183], [2.3, 2.567, 16.268], [2.392, 4.327, 18.078], [7.539, 1.024, 17.857], [4.133, 4.472, 21.72], [7.978, 2.746, 19.749], [9.382, 4.478, 21.719], [2.878, 7.971, 23.305], [5.282, 9.83, 19.986], [2.565, 8.102, 17.992], [9.386, 7.97, 21.72], [5.232, 6.19, 20.036], [2.875, 0.97, 23.302], [6.654, 0.973, 21.916], [3.54, 0.863, 16.173], [0.292, 9.72, 22.2], [5.543, 6.222, 22.204], [3.813, 7.917, 19.681], [9.185, 7.965, 19.594], [9.379, 0.976, 21.717], [1.408, 4.472, 21.915], [9.419, 9.724, 23.668], [9.417, 2.724, 23.669], [10.305, 4.215, 17.878], [9.421, 6.222, 23.675], [7.958, 9.624, 19.521], [3.504, 4.374, 14.406], [3.865, 8.044, 16.251], [9.114, 4.499, 19.507], [6.658, 4.473, 21.914], [2.332, 3.707, 12.263], [2.68, 9.693, 19.911], [10.491, 9.749, 20.06], [4.129, 0.971, 21.72], [6.98, 6.221, 23.733], [4.17, 9.723, 23.677], [4.986, 1.945, 15.214], [6.461, 2.746, 18.392], [8.124, 0.972, 23.301], [5.011, 1.167, 18.011], [4.17, 6.219, 23.673], [8.129, 7.971, 23.304], [1.413, 7.971, 21.914], [2.875, 4.469, 23.304], [6.976, 2.724, 23.731], [6.66, 7.97, 21.915], [5.539, 2.723, 22.203], [6.979, 9.72, 23.73], [1.263, 9.695, 18.373], [5.106, 4.278, 18.066], [5.541, 9.721, 22.204], [0.004, 2.732, 20.016], [5.089, 8.049, 18.114], [0.29, 2.722, 22.2], [8.224, 2.72, 15.185], [8.127, 4.472, 23.303], [1.404, 0.971, 21.913], [1.298, 2.619, 18.364], [0.292, 6.223, 22.204], [2.707, 2.669, 19.878], [6.3, 9.855, 18.154], [4.135, 7.977, 21.722], [4.166, 2.721, 23.672], [7.71, 4.347, 17.671], [2.498, 0.871, 18.08], [3.881, 2.439, 13.321], [5.571, 6.41, 11.511], [3.386, 6.132, 16.583], [1.298, 6.252, 18.095], [2.913, 7.887, 14.378], [1.02, 5.115, 15.606], [1.863, 9.364, 14.113], [0.025, 8.913, 14.546], [5.287, 2.686, 20.094], [2.178, 5.836, 13.175], [10.434, 8.098, 18.043], [5.12, 9.842, 16.236], [2.317, 9.657, 16.136], [2.663, 4.444, 16.004], [9.202, 4.406, 15.9], [10.468, 0.923, 18.069], [6.272, 6.15, 18.028], [2.834, 0.553, 14.097], [6.93, 1.147, 14.759]]}, "structure_after_r2SCAN": {"cell_angstrom": [10.5, 10.5, 29.0], "elements": "O Si O Si O O O Si Si Si Si O O O O O O O Si O O O O O O O O Si Si O O O Si Si Si Si O O O O O Si O Si Si O O Si O O O Si Si Si O O Si O O O O O O O O O O Si Si O O Si O O O O Hf O Hf O Hf O O O O O O O Hf O O O O Hf O Hf Hf Hf Hf Hf O O O O O O O O Hf Hf O O O O O O O O Hf Hf O O Hf O Hf O O Hf O Hf O Hf O O Hf O Hf O Hf Hf O Hf O O O O Y O O Y O O Ti O O Y O O O Ti Y O Y O Y", "tags": "111000110111011110001100110111010010110011110001111000000001000001000001122112111111121221121221221122221211112111222112122222222112112122121122111111111111111111111", "positions_angstrom": [[9.259, 7.675, 12.338], [7.38, 7.83, 15.409], [6.702, 2.285, 10.022], [8.991, 2.382, 6.37], [5.299, 9.043, 7.269], [9.316, 6.219, 5.284], [5.976, 1.369, 12.561], [9.584, 1.463, 11.105], [4.609, 7.704, 7.852], [1.755, 3.077, 10.862], [6.82, 2.36, 11.629], [1.715, 10.12, 9.969], [9.418, 9.768, 7.631], [10.214, 0.117, 11.734], [7.087, 5.268, 9.724], [1.877, 4.104, 9.635], [4.248, 5.214, 9.587], [3.86, 3.095, 8.157], [1.38, 1.75, 6.729], [6.755, 5.609, 5.276], [0.24, 2.542, 10.88], [4.568, 7.759, 9.46], [10.026, 8.776, 5.283], [5.055, 3.831, 6.017], [6.099, 3.817, 11.889], [8.921, 0.969, 9.718], [8.08, 2.36, 7.724], [4.235, 6.564, 10.522], [9.407, 6.106, 11.743], [0.045, 5.446, 12.619], [10.437, 7.407, 7.482], [8.404, 2.146, 11.991], [5.292, 5.45, 5.95], [2.692, 6.386, 6.301], [2.603, 0.791, 9.387], [8.342, 5.941, 8.91], [2.898, 6.65, 11.324], [9.517, 5.86, 10.104], [0.071, 2.704, 6.642], [8.96, 0.892, 5.665], [2.859, 1.846, 10.616], [0.631, 9.486, 10.958], [7.961, 5.486, 12.202], [9.286, 8.131, 13.891], [9.948, 10.167, 6.133], [8.339, 5.241, 7.469], [8.464, 3.611, 5.451], [7.594, 1.47, 8.955], [7.898, 9.04, 14.346], [1.435, 8.796, 12.148], [8.694, 6.874, 14.909], [4.161, 2.634, 6.635], [5.199, 0.071, 7.784], [8.218, 5.172, 5.85], [0.951, 0.298, 6.131], [2.693, 2.35, 5.963], [10.4, 7.28, 5.851], [2.547, 5.174, 7.394], [3.906, 0.121, 8.762], [10.249, 8.61, 9.93], [8.208, 7.57, 8.75], [5.4, 6.366, 7.317], [3.919, 6.022, 5.267], [6.625, 0.3, 8.492], [1.715, 1.569, 8.292], [5.985, 7.068, 15.285], [4.995, 1.237, 6.658], [9.597, 8.398, 8.481], [3.162, 4.442, 8.722], [3.12, 7.67, 7.195], [1.366, 6.71, 5.449], [6.647, 5.258, 11.293], [2.452, 6.08, 19.334], [1.46, 9.574, 23.204], [1.46, 6.076, 23.208], [7.75, 6.168, 18.818], [3.576, 4.326, 19.138], [1.458, 2.573, 23.205], [8.894, 0.824, 18.99], [10.173, 6.02, 19.468], [3.571, 0.809, 19.21], [7.533, 8.27, 16.958], [2.402, 2.546, 15.778], [2.152, 4.225, 17.665], [7.312, 0.872, 17.214], [3.865, 4.326, 21.195], [7.745, 2.603, 19.169], [9.114, 4.332, 21.194], [2.61, 7.824, 22.78], [5.042, 9.716, 19.548], [2.378, 7.896, 17.443], [9.118, 7.824, 21.195], [4.966, 5.985, 19.483], [2.607, 0.824, 22.777], [6.385, 0.826, 21.391], [3.488, 0.832, 15.816], [0.024, 9.574, 21.675], [5.275, 6.076, 21.679], [3.57, 7.72, 19.168], [8.891, 7.838, 19.009], [9.111, 0.83, 21.192], [1.14, 4.326, 21.39], [9.151, 9.578, 23.143], [9.149, 2.578, 23.145], [10.065, 4.122, 17.32], [9.152, 6.076, 23.15], [7.739, 9.588, 19.122], [3.755, 4.422, 14.146], [3.893, 7.991, 15.865], [8.836, 4.403, 18.967], [6.389, 4.327, 21.389], [2.269, 3.638, 12.253], [2.454, 9.523, 19.353], [10.271, 9.629, 19.518], [3.861, 0.825, 21.195], [6.712, 6.075, 23.208], [3.902, 9.577, 23.152], [5.042, 1.912, 15.044], [6.221, 2.57, 17.827], [7.856, 0.826, 22.776], [4.796, 0.941, 17.588], [3.902, 6.073, 23.148], [7.861, 7.825, 22.779], [1.144, 7.825, 21.389], [2.607, 4.323, 22.779], [6.708, 2.578, 23.206], [6.392, 7.824, 21.391], [5.271, 2.577, 21.678], [6.71, 9.574, 23.205], [1.07, 9.549, 17.832], [4.772, 3.972, 17.472], [5.272, 9.574, 21.68], [-0.235, 2.584, 19.478], [4.984, 7.978, 17.72], [0.022, 2.576, 21.676], [8.175, 2.522, 14.818], [7.859, 4.326, 22.778], [1.136, 0.825, 21.388], [1.076, 2.514, 17.878], [0.024, 6.077, 21.679], [2.451, 2.533, 19.414], [6.135, 9.708, 17.789], [3.866, 7.831, 21.198], [3.898, 2.575, 23.147], [7.427, 4.202, 17.115], [2.252, 0.804, 17.603], [3.992, 2.456, 13.121], [5.52, 6.376, 11.522], [3.824, 6.041, 16.394], [1.033, 6.11, 17.589], [2.975, 7.803, 14.06], [1.43, 5.303, 15.34], [1.938, 9.31, 13.851], [0.116, 8.834, 14.406], [5.056, 2.55, 19.566], [2.14, 5.75, 13.096], [10.235, 7.975, 17.543], [5.158, 9.701, 15.77], [2.336, 9.594, 15.787], [2.978, 4.428, 15.772], [8.927, 4.281, 15.392], [10.26, 0.797, 17.518], [5.936, 5.92, 17.41], [2.923, 0.462, 13.758], [6.897, 0.874, 14.666]]}, "run_times": ["melt and quench of 2 cells with the learned potential PET-MAD, 64 runs (165 atoms): 2,120 to 9,281 s each on 4 vCPUs (AMD EPYC, Intel Xeon).", "r²SCAN relaxation, 128 runs (165 atoms): 113 to 1,138 s each on 16 vCPUs (AMD EPYC, Intel Xeon).", "HSE06 single point, 4 runs (165 atoms): 720 to 931 s each on 16 vCPUs (Intel Xeon)."]}